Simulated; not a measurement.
{"formula": "Co4Ni5", "space_group": "I4/m", "property": "Bader charges", "method": {"name": "r²SCAN, with Bader's analysis of the density", "program": "our DFT code", "known_error": "In our tests on over 100 crystals, our DFT code's and VASP's mean charges of an element differed by 0.01 e in the median, and by about 0.3 e at most, in perchlorates, where our DFT code's match a calculation with all the electrons."}, "notes": ["Sites are numbered by element in the order of the structure's list, and are given only where an element's atoms differ by 0.05 e or more.", "A Bader charge is not an oxidation state: in a salt it's usually smaller, and in an alloy it also counts how the atoms share the space.", "Our own script averages the atoms' charges, and gives any maximum of the density on a bond between two like atoms of a non-metal or metalloid to those atoms.", "Electrons between the atoms, as in an electride, count as an atom's unless the density has a maximum there.", "The remaining notes are on the crystal's structure and ground state.", "r²SCAN puts the magnetic metals Cr, Fe and Co too low in energy beside many of their compounds, so one that has been made can seem unstable, most of all where that element is among its competing phases.", "r²SCAN can give a metal moments that are too large, or that the real one lacks, and can choose the wrong order."], "caution": "The crystal's structure or ground state is in some doubt; see the notes after the results.", "values": {"mean_charges_e": {"Co": 0.1, "Ni": -0.08}, "charges_of_unlike_sites_e": {"Ni1": -0.04, "Ni2": -0.09}, "mean_basin_volumes_Å3": {"Co": 10.5, "Ni": 10.9}}, "structure": {"cell": {"a": 8.692, "c": 2.55}, "sites": [["Co", "8h", 0.0311, 0.3372, 0], ["Ni", "2a", 0, 0, 0], ["Ni", "8h", 0.3187, 0.3488, 0]], "relaxed_in": "r²SCAN", "starting_structure": "a calculated one from the Alexandria database"}, "ground_state": {"method": "r²SCAN", "program": "our DFT code", "energy_above_hull_meV_per_atom": 76, "magnetic_order": "ferromagnetic"}, "notes_on_the_results": {"notes": ["The remaining notes are on the crystal's structure and ground state.", "The search of magnetic orders also led to another form, with space group C2/m and 10.61 Å³ per atom, which is 48 meV per atom lower.", "Another structure of this formula, one from Alexandria in space group I4/mmm, lies 53 meV per atom below the crystal."]}, "run_times": {"this_property": ["Our DFT code, r²SCAN single point with Bader charges (9 atoms, 1,029 k-points, spin-polarised): 57 s on 16 vCPUs (AMD EPYC)."]}}